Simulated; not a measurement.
{"formula": "Y3AuZn", "space_group": "Cmcm", "property": "relaxed structure and formation energy", "method": {"name": "r²SCAN", "program": "our DFT code", "known_error": "On alloys and other crystals with few anions or none in our tests, it missed measured formation enthalpies by 0.05 eV per atom and volumes by 1.5% on average. Its competing phases and elements may have used any of our builds. Put on one zero, their energies agreed within 0.13 meV per atom in nine of ten, but about one magnetic run in fifty ended in another state."}, "notes": ["A learned potential took the relaxation's first steps, and DFT finished it. No distortion of lower symmetry was looked for, except any that an order of spins or orbitals brings, so the crystal may be unstable against one.", "The values with spin–orbit coupling rest on a further run, with no atom moved and the spins started along c. All the others leave it out. In our tests on six compounds, our DFT code and VASP differed by 0.01 eV per atom on average in the coupling's effect on the formation energy.", "The hull is built from a list of measured and predicted phases of these elements, in the same method. Most of those were relaxed by a learned potential and then loosely by DFT, which in a few left the potential's cell as it was.", "In our tests the cohesive energies of 22 transition metals missed by 0.4 eV per atom on average, and a compound carries its elements' errors in proportion.", "The states at the Fermi level are averaged over about 0.1 eV.", "A label such as Y1 counts that element's sites, in the structure's order.", "The formation energy is relative to hcp Y (ferromagnetic in r²SCAN, unlike the real metal; the moments lower that metal by about 40 meV per Y atom), fcc Au and hcp Zn.", "Our list of phases has no other structure of this formula, so none was compared.", "r²SCAN can give a metal moments that are too large, or that the real one lacks, and can choose the wrong order."], "values": {"formation_energy_eV_per_atom": -0.513, "energy_above_hull_meV_per_atom": 67, "cohesive_energy_eV_per_atom": 3.96, "band_gap_eV": 0.0, "states_at_fermi_level_per_eV_per_atom": 0.66, "unenhanced_sommerfeld_coefficient_mJ_per_K2_per_mol_of_atoms": 1.55, "density_g_per_cm3": 7.02, "volume_Å3_per_atom": 25.04, "magnetic_order": "antiferromagnetic", "kind_of_order_is_decided_in_this_method": true, "net_moment_μB_per_formula_unit": 0.0, "formation_energy_with_spin_orbit_eV_per_atom": -0.527, "band_gap_with_spin_orbit_eV": 0.0, "states_at_fermi_level_with_spin_orbit_per_eV_per_atom": 0.66, "dimensions_of_bonding": 3, "is_polar": false, "nearest_neighbours_Å": {"Y–Zn": 3.03, "Y–Au": 3.06}, "neighbours": {"Y1": "2 Zn at 3.08 Å, 2 Au at 3.12 Å and 9 Y at 3.55 to 3.68 Å", "Y2": "4 Au (2 at 3.06 and 2 at 3.10 Å), 4 Zn (2 at 3.12 and 2 at 3.14 Å) and 6 Y (1 at 3.54, 1 at 3.55 and 4 at 3.58 Å)", "Y3": "2 Zn at 3.03 Å, 2 Au at 3.09 Å and 9 Y at 3.54 to 3.73 Å", "Au": "8 Y at 3.06 to 3.12 Å", "Zn": "8 Y at 3.03 to 3.14 Å"}, "shortest_distances_of_other_pairs_Å": {"Au–Zn": 3.58}, "lowest_mixture_of_other_formulas": [{"formula": "Y2Au", "space_group": "Pnma", "share_of_atoms": 0.6, "formation_energy_eV_per_atom": -0.709, "structure_is_from": "the Materials Project"}, {"formula": "YZn", "space_group": "Pm-3m", "share_of_atoms": 0.4, "formation_energy_eV_per_atom": -0.385, "structure_is_from": "the Materials Project"}], "energy_above_that_mixture_meV_per_atom": 67}, "structure": {"cell": {"a": 5.051, "b": 19.541, "c": 5.075}, "sites": [["Y", "4c", 0, 0.0667, 0.25], ["Y", "4c", 0, 0.2486, 0.25], ["Y", "4c", 0, 0.43, 0.25], ["Au", "4c", 0, 0.6601, 0.25], ["Zn", "4c", 0, 0.8442, 0.25]], "relaxed_in": "r²SCAN", "before_relaxation": {"source": "a calculated one from the Alexandria database", "space_group": "Cmcm", "cell": {"a": 5.089, "b": 19.553, "c": 5.089}, "sites": [["Y", "4c", 0, 0.066, 0.25], ["Y", "4c", 0, 0.2489, 0.25], ["Y", "4c", 0, 0.4308, 0.25], ["Au", "4c", 0, 0.6612, 0.25], ["Zn", "4c", 0, 0.8444, 0.25]]}}, "run_times": {"relaxation_and_ground_state": ["The learned potential PET-MAD, first guess at the structure, which DFT may not use (10 atoms): 14 s on 4 vCPUs (AMD EPYC).", "Our DFT code, r²SCAN single point, 10 runs (10 atoms): from 10 s (128 k-points, light settings) to 49 s (128 k-points, spin-polarised, light settings) on 4 vCPUs (AMD EPYC), summing to 5.2 min.", "Our DFT code, r²SCAN single point, 18 runs (spin-polarised): from 17 s (10 atoms, 384 k-points) to 49 s (20 atoms, 96 k-points, light settings) on 16 vCPUs (AMD EPYC), summing to 9.0 min.", "Our DFT code, r²SCAN relaxation, 3 runs (spin-polarised): from 22 s (10 atoms, 144 k-points, 6 steps) to 59 s (20 atoms, 192 k-points, 4 steps) on 16 vCPUs (AMD EPYC), summing to 1.9 min.", "Our DFT code, r²SCAN single point with band energies (20 atoms, 192 k-points, bands at 161 k-points, spin-polarised): 89 s on 16 vCPUs (AMD EPYC).", "Our DFT code, r²SCAN single point with density of states (20 atoms, 48 k-points, 384-point k-mesh for the density of states, spin-polarised): 47 s on 16 vCPUs (AMD EPYC).", "Our DFT code, r²SCAN+SOC single point with density of states (20 atoms, 48 k-points, 384-point k-mesh for the density of states): 3.0 min on 16 vCPUs (AMD EPYC).", "Together these used 4.7 vCPU-hours."]}}